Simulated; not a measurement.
{"formula": "RbKNpF6", "space_group": "P-31c", "property": "refractive index and optical absorption", "method": {"name": "r²SCAN by independent particles, moved to HSE06's gap, without excitons, local fields, phonons or spin–orbit coupling", "program": "dft", "known_error": "We have no test on magnets, and in our tests on 54 other crystals with direct gaps over 1.2 eV, it missed the refractive index measured below the gap by 3% on average."}, "notes": ["Spin–orbit coupling, which is left out, splits a partly filled f shell, and may change the gap and this spectrum markedly.", "The onsets share the error of HSE06's gap. We have no test on such magnets, and in our tests on four magnetic dioxides of actinides HSE06 missed the measured gap by 0.3 eV on average.", "The remaining notes are on the crystal's structure and ground state.", "A partly filled 5f shell has several states in r²SCAN, and a calculation can end in one that is up to 0.1 eV per atom above the lowest, with another gap and another ranking of the magnetic orders.", "The ground state's moments on neptunium are the spins alone, without the orbital moments that spin–orbit coupling brings. The real moments on neptunium, and their order, may be quite different, or they may vanish.", "r²SCAN puts the filled 5f levels of neptunium too high and the empty ones too low, so the real gap may be much wider than r²SCAN's, as it was by 1.5 to 2 eV in our tests of three dioxides.", "r²SCAN can choose the wrong magnetic order, or give one to a crystal that really has none."], "caution": "Some of these results are doubtful; see the notes after them.", "structure": {"cell": {"a": 6.632, "c": 10.381}, "sites": [["Rb", "2b", 0, 0, 0], ["K", "2c", "1/3", "2/3", 0.25], ["Np", "2d", "2/3", "1/3", 0.25], ["F", "12i", 0.0539, 0.3931, 0.6379]], "relaxed_in": "r²SCAN", "starting_structure": "a calculated one from the Alexandria database"}, "values": {"refractive_index_at_long_wavelengths": 1.4, "electronic_permittivity": 1.97, "refractive_index_at_589_nm": 1.41, "refractive_index_at_589_nm_by_polarisation": {"across c": 1.42, "along c": 1.4}, "birefringence_at_long_wavelengths": 0.021, "birefringence_at_589_nm": 0.021, "abbe_number": 81, "onset_of_direct_absorption_at_1_per_μm_eV": 7.82, "onset_above_band_gap_eV": 3.62, "onset_of_direct_absorption_at_10_per_μm_eV": 8.08, "direct_absorption_at_589_nm_per_μm": 0, "efficiency_of_an_ideal_solar_cell_0.5_μm_thick_by_direct_absorption_percent": 0.0}, "ground_state": {"method": "r²SCAN", "program": "dft", "energy_above_hull_meV_per_atom": 67, "magnetic_order": "antiferromagnetic"}, "notes_on_the_results": {"notes": ["Every transition is moved up by 2.18 eV, which makes the least direct gap 4.19 eV, as in HSE06. That is also its band gap.", "The transition across r²SCAN's least direct gap is forbidden or nearly so: its Kane energy 2|p|²/m is under 0.01 eV. No transition at that point up to 3.0 eV higher has a mean Kane energy of 1 eV.", "Direct absorption that is under 1 per μm, but can still matter in a thick piece, begins at the least direct gap of 4.19 eV.", "Some polarisation reaches 1 per μm at 7.74 eV, and at 7.96 eV all of them do, a spread of 0.21 eV. By axis, it is first reached at 7.75 eV across c and 7.96 eV along c.", "Up to 11 eV, the mean ε₂, smoothed by 0.1 eV, has peaks of 1.5 at 8.3 eV, 1.3 at 9.2 eV, 1.5 at 9.6 eV and 1.2 at 10.8 eV.", "The shift exceeds the gap that it corrects, so the strength of the absorption near the edge is uncertain. Where that absorption is strong, the index is uncertain too, even at long wavelengths. In a magnet one shift for all transitions is crude, and those within an ion's own shell, which colour many such crystals, are missing. With Np, spin–orbit coupling could lower the edge by anything from almost nothing to about 1.2 eV, and no value from this spectrum is corrected for that. If p, d or f levels of Np form a band edge, spin–orbit coupling mixes them, which can brighten a weak or forbidden transition, though not one that parity forbids, and can shrink the spread between polarisations. r²SCAN misplaces the f levels of Np, so the transitions from or to them are unreliable."]}, "run_times": {"this_property": ["HSE06 single point with band energies, 2 runs (36 atoms, 12 k-points, bands at 6 k-points, spin-polarised): 17 to 30 min each on 32 vCPUs (Intel Xeon).", "PBEsol+U single point, with its SCF unconverged, 2 runs (36 atoms, 8 k-points, spin-polarised): 6.0 to 12 min each on 4 vCPUs (Intel Xeon).", "PBEsol+U single point (36 atoms, 8 k-points, spin-polarised): 3.4 min on 16 vCPUs (Intel Xeon).", "PBEsol+U search for the lowest filling of the orbitals, with its SCF unconverged (36 atoms, 8 k-points, spin-polarised, light settings): 4.6 min on 4 vCPUs (Intel Xeon).", "r²SCAN single point with independent-particle optics, 2 runs (36 atoms, 54 k-points, spin-polarised): 5.5 min (1 k-point for the optics, 107 empty bands) and 98 min (196 empty bands, k·p interpolation between the k-points) on 16 vCPUs (Intel Xeon).", "Together these used 55 vCPU-hours."]}}